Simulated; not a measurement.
{"molecule": "ZrH3", "what": "The cross section and rate for the ionisation of zirconium trihydride by electrons, with its polarisability, in the gas", "formula": "H3Zr", "about": "Each species is calculated as one molecule in vacuum, in its lowest form found. Molecules are chosen to fill series, and some have never been made.", "series": ["The ions of MH3, in the gas", "The ions of ZrH2X, in the gas", "The ions of ZrX3, in the gas", "The ions of ZrHₙ, in the gas", "The ions of ZrH₃₋ₙFₙ, in the gas", "The ions of ZrH₃₋ₙClₙ, in the gas"], "method": {"structure": "The lowest form found of the neutral, a doublet, from starts that the learned potential OrbMol-v2 proposed. It was relaxed in ωB97X-D3(BJ), in PySCF.", "cross_section": "The binary-encounter-Bethe (BEB) model of Kim and Rudd (Phys. Rev. A 50, 3954), a formula with no fitted constant, on the binding and kinetic energies of Hartree–Fock orbitals from PySCF 2.15.1. Those are in def2-TZVP. The level with the largest share (99%) of the orbital that ωB97X-D3(BJ)'s ion lacks is moved to ωB97M-V's vertical ionisation energy, as is any that lies above that, and the others keep Hartree–Fock's energies, which are often too deep. The rates depend strongly on those levels, so they're rougher than the peak. It's the total over all the ions that a collision gives, but leaves out excitation followed by autoionisation. Orbitals of like energies are listed together. Atoms beyond Ne have that basis uncontracted, and SBKJC core potentials, after Huo and Kim (Chem. Phys. Lett. 319, 576). Ionisation from those cores is left out.", "on_G₀W₀'s_levels": "The same sum, on ωB97X-D3(BJ)'s orbitals in that basis, with their binding energies from PySCF's G₀W₀ (density-fitted, by analytic continuation), and with no level moved. Each estimates a band of the photoelectron spectrum, without spin–orbit coupling, though beyond about 20 eV a real band often breaks up into satellites. Levels that DFT puts deeper than 40 eV only keep DFT's energies, and are marked so. A level's make-up is Löwdin's, in the free atoms' orbitals. Each spin has levels of its own, which only roughly stand for the ion's multiplets.", "dipole_and_polarisability": "ωB97M-V without its VV10 term, in PySCF, with all electrons in x2c-TZVPPall and diffuse functions. The polarisability is the electronic part alone, from the dipole in small static fields."}, "checks_against_measurements": ["On 1 measured peak cross section of a transition metal's compound, BEB on Hartree–Fock's levels is off by 0.30 Å² (2.0%), but that is too few to judge. BEB on G₀W₀'s levels is off by 9.7%.", "The rates, and the cross sections away from the peak, aren't checked.", "On 23 measured first photoelectron bands of transition metals' compounds (mostly closed shells), G₀W₀ is off by a mean of 0.25 eV (2.6%) and at most 0.7 eV, which passes the limit of 5% that was set beforehand. Their deeper levels aren't checked.", "On 16 measured polarisabilities (of hydrides, halides, three metallocenes and OsO4), ωB97M-V is off by a mean of 0.31 Å³ (3.6%), which passes the limit of 6% that was set beforehand, as do its trends. It had no case like this one, so this counts as unchecked."], "vertical_ionisation_energy_eV": {"ωB97M-V": 7.65, "PBE0-D3(BJ)": 7.68, "r²SCAN-D4": 7.7, "B2GP-PLYP-D3(BJ)": 7.7, "CCSD(T)": 7.66}, "Hartree–Fock_orbitals_[binding_eV,kinetic_eV,electrons]": [[8.6, 29.2, 1, "moved to the ionisation energy"], [11.1, 18.5, 4], [12.0, 13.7, 1], [12.2, 16.9, 1], [40.9, 41.4, 3], [42.2, 40.9, 3], [69.0, 27.8, 2]], "BEB_cross_section_Å²": {"8 eV": 0.0457, "10 eV": 0.318, "12 eV": 0.809, "15 eV": 2.24, "20 eV": 4.05, "30 eV": 5.87, "50 eV": 6.77, "70 eV": 6.72, "100 eV": 6.25, "200 eV": 4.68, "500 eV": 2.65, "1000 eV": 1.58}, "its_peak": {"eV": 57, "Å²": 6.81}, "BEB_rate_coefficient_for_Maxwellian_electrons_m³_per_s": {"kT = 2 eV": {"value": 4.9e-16, "with_the_methods'_highest_and_lowest_ionisation_energies": [4.8e-16, 4.9e-16]}, "kT = 3 eV": {"value": 3e-15, "with_the_methods'_highest_and_lowest_ionisation_energies": [3e-15, 3e-15]}, "kT = 5 eV": {"value": 1.6e-14, "with_the_methods'_highest_and_lowest_ionisation_energies": [1.5e-14, 1.6e-14]}, "kT = 10 eV": {"value": 6.4e-14, "with_the_methods'_highest_and_lowest_ionisation_energies": [6.4e-14, 6.4e-14]}}, "on_G₀W₀'s_levels": {"G₀W₀_levels_[binding_eV,kinetic_eV,electrons,make-up]": [[7.7, 30.0, 1, "71% Zr 4d, 25% Zr 5s"], [10.5, 19.9, 4, "68% H 1s, 29% Zr 4d"], [11.4, 14.1, 1, "58% H 1s, 30% Zr 5s"], [11.5, 15.9, 1, "56% H 1s, 26% Zr 5s"], [37.4, 41.1, 5, "98% Zr 4p"], [38.1, 40.9, 1, "100% Zr 4p"], [61.1, 27.9, 2, "98% Zr 4s", "DFT's"]], "BEB_cross_section_Å²": {"8 eV": 0.0394, "10 eV": 0.304, "12 eV": 1.07, "15 eV": 2.63, "20 eV": 4.51, "30 eV": 6.36, "50 eV": 7.29, "70 eV": 7.23, "100 eV": 6.7, "200 eV": 5.01, "500 eV": 2.82, "1000 eV": 1.69}, "its_peak": {"eV": 56, "Å²": 7.32}, "BEB_rate_coefficient_for_Maxwellian_electrons_m³_per_s": {"kT = 2 eV": 5.6e-16, "kT = 3 eV": 3.5e-15, "kT = 5 eV": 1.8e-14, "kT = 10 eV": 7e-14}, "agreement": "Its first level, at 7.68 eV, is 1% above ωB97M-V's vertical ionisation energy. Its peak is 8% above that on Hartree–Fock's levels, and its rate at kT = 3 eV is 15% above theirs."}, "in_ωB97M-V": {"dipole_moment_D": 1.21, "mean_polarisability_Å³": 9.11}, "atoms_in_ωB97X-D3(BJ)_Å": "Zr 0.000 0.000 0.000; H 0.493 0.819 -1.604; H 1.351 -0.462 1.204; H -1.589 -0.980 0.040", "run_times": ["ωB97X-D3(BJ) relaxations of a neutral species, with its vibrations, and its single points in four functionals and with spin–orbit coupling, and its ions at that structure, its Hartree–Fock orbitals and its dipole in small fields, in PySCF (4 atoms): 149 s on 4 vCPUs (AMD EPYC).", "ωB97X-D3(BJ) single points of a neutral and its cation, with the neutral's Hartree–Fock orbitals and G0W0 levels, in PySCF (4 atoms): 14 s on 4 vCPUs (AMD EPYC)."]}